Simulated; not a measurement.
{"material": "amorphous Hf₀.₆La₀.₄O₁.₈ on monolayer MoTe₂", "family": "amorphous insulators on monolayer channels", "design": {"channel": "MoTe2", "host": "Hf", "guest": "La", "share": 0.4, "nitrogen": 0}, "what": "one periodic stack of amorphous Hf₀.₆La₀.₄O₁.₈ and monolayer MoTe₂, with two interfaces", "formula": "Hf27La18Mo12H8O85Te24", "method": "A stack is periodic, with one perfect trigonal prismatic sheet of 12 formula units between the two faces of a film of the insulator. The film was melted and quenched alone by the learned potential PET-MAD, with every mass set to 25 u, and four hydrogens on each face, which extra anions balance (two H₂O in an oxide). Restraints kept it within 21 Å, the anions apart, and each hydrogen on an anion near its face. That potential, with D3's dispersion, laid the sheet on the film and set the stack's height. Then r²SCAN+rVV10 relaxed its atoms for up to about eight steps at Γ, and r²SCAN at one other k-point lined up the sheet and the film's middle by the potentials at their atoms. The insulator's edges are medians over 6 cells of the glass alone, which PET-MAD quenched and r²SCAN relaxed. They are from PBE0 with 1/ε∞ of exact exchange, in one snapshot of PET-MAD's zero-point and 300 K vibrations. The sheet is cut from the 2H crystal, as r²SCAN+rVV10 relaxes that. Its edges are the free sheet's in HSE06, each moved as spin–orbit coupling moves r²SCAN's. The code is our DFT code, but for the crystal, the spin–orbit shifts and the glass's ε∞, which are VASP's.", "check_against_measurements": {"summary": "This method failed its check, against 20 barriers for holes by photoemission on MoS₂ and WS₂ of one or more layers. A change of insulator was 1.31 eV off (root mean square), where 0.5 was allowed and predicting no change gives 1.28. The values were 1.0 eV off, and the worst, one each of TiO₂ and ZnO, 2.5 eV. Three changes of channel on silica were 0.95 eV off, against 0.57. Six conduction edges by internal photoemission were from 0.4 eV too low to 1.4 eV too high. These figures are from before hydrogen was tethered to the anions in the melt. The channel's gap, which the barrier for electrons subtracts, is unchecked, as are the density, the permittivity and the bonds.", "properties": {}}, "caveats": ["The barriers rest on the dipoles of the film's faces, which the potential and the assumed amount of hydrogen set, and the standard errors leave that out. The potential feels no long-range field, and nothing keeps a film unpolarised. So a stack's barriers are for the film's middle, between faces whose own can differ by 2 eV. An insulator that is grown on a sheet may meet it quite differently, and its screening of the sheet's gap isn't included.", "A stack has a gap if r²SCAN gives it over 0.3 eV at its one k-point. The others are averaged in, and the mean is unsound if they are the majority.", "By our own rule, a cell is partly crystallised if its cations' strongest Bragg peak is over half a perfect crystal's. Glassy ones have 0.15 to 0.4 of it, and some lie between.", "The hybrid's gaps of these glasses can miss those of real films by about 2 eV either way. Silica's is 9.9 eV against a measured 8.9 (Afanas'ev and Stesmans, 2000).", "The quick quench leaves defects in some films, such as molecules of water, or silicon with under four anions."], "this_stack": {"electron_barrier_ev": 2.661, "hole_barrier_ev": 1.8, "r2scan_gap_at_one_k_point_ev": 1.487}, "mean_of_all_stacks": {"electron_barrier_ev": 2.554, "hole_barrier_ev": 1.907, "percent_with_a_gap": 100.0}, "partly_crystallised": false, "strongest_bragg_peak_of_the_cations": 0.185, "closest_pair_across_without_hydrogen": {"atoms": "Te–O", "angstrom": 3.0}, "hydrogens_on_no_anion": 0, "oxygens_with_two_or_more_hydrogens": 0, "quench_ps": 15.0, "structure_from_learned_potential": {"lattice_angstrom": [[12.271, 0.0, 0.0], [-6.135, 10.627, 0.0], [0.0, 0.0, 24.623]], "sites_fractional": [["Mo", 0.1417, 0.6521, 0.0734], ["Te", 0.8119, 0.3191, 0.001], ["Te", 0.807, 0.3143, 0.1419], ["Mo", 0.3082, 0.986, 0.0732], ["Te", 0.9753, 0.6521, 0.0005], ["Te", 0.9759, 0.6519, 0.147], ["Mo", 0.1431, 0.1524, 0.0728], ["Te", 0.8091, 0.8178, 0.0003], ["Te", 0.8092, 0.8214, 0.1461], ["Mo", 0.3087, 0.4887, 0.0745], ["Te", 0.9783, 0.1531, 0.9991], ["Te", 0.976, 0.1517, 0.1454], ["Mo", 0.4759, 0.82, 0.0724], ["Te", 0.1446, 0.4879, 0.9997], ["Te", 0.1411, 0.4862, 0.1473], ["Mo", 0.4758, 0.3206, 0.075], ["Te", 0.1396, 0.9823, 0.001], ["Te", 0.142, 0.9859, 0.1465], ["Mo", 0.6421, 0.6536, 0.0742], ["Te", 0.3112, 0.3238, 0.0024], ["Te", 0.3077, 0.3201, 0.147], ["Mo", 0.8098, 0.9871, 0.0718], ["Te", 0.4755, 0.6523, 0.0004], ["Te", 0.476, 0.6551, 0.1466], ["Mo", 0.6391, 0.1495, 0.0714], ["Te", 0.3079, 0.8193, 0.9998], ["Te", 0.3094, 0.8195, 0.1458], ["Mo", 0.8103, 0.4873, 0.0736], ["Te", 0.4735, 0.1546, 0.0008], ["Te", 0.4753, 0.1521, 0.1457], ["Mo", 0.9747, 0.8175, 0.074], ["Te", 0.6426, 0.4863, 0.0025], ["Te", 0.6443, 0.4875, 0.1472], ["Mo", 0.9807, 0.3201, 0.0725], ["Te", 0.6418, 0.985, 0.9979], ["Te", 0.6425, 0.986, 0.1447], ["O", 0.6286, 0.7935, 0.5253], ["Hf", 0.4372, 0.5759, 0.836], ["La", 0.1184, 0.1476, 0.2849], ["O", 0.1564, 0.5758, 0.6202], ["La", 0.3937, 0.0008, 0.5852], ["Hf", 0.0719, 0.2542, 0.6566], ["Hf", 0.311, 0.8616, 0.7363], ["La", 0.5844, 0.7836, 0.7215], ["Hf", 0.2027, 0.6735, 0.3502], ["Hf", 0.2066, 0.2675, 0.7828], ["O", 0.7899, 0.6529, 0.5249], ["O", 0.0609, 0.1273, 0.714], ["O", 0.8882, 0.9091, 0.5601], ["O", 0.1859, 0.309, 0.4856], ["O", 0.8372, 0.598, 0.7294], ["O", 0.4399, 0.6177, 0.6475], ["O", 0.6962, 0.1466, 0.4215], ["O", 0.5369, 0.4438, 0.6676], ["Hf", 0.7284, 0.5216, 0.6656], ["O", 0.743, 0.4462, 0.4426], ["O", 0.0398, 0.8465, 0.4809], ["O", 0.3408, 0.2782, 0.7262], ["O", 0.1199, 0.8564, 0.7484], ["O", 0.9602, 0.2172, 0.4392], ["Hf", 0.5794, 0.4545, 0.4463], ["O", 0.9704, 0.5697, 0.4881], ["O", 0.2682, 0.8959, 0.6616], ["O", 0.2627, 0.0772, 0.5294], ["O", 0.7508, 0.6874, 0.6406], ["O", 0.5907, 0.4311, 0.5299], ["O", 0.0261, 0.6722, 0.3233], ["O", 0.5386, 0.9468, 0.5033], ["O", 0.4271, 0.0974, 0.8641], ["O", 0.4492, 0.5767, 0.7555], ["Hf", 0.7966, 0.4937, 0.5257], ["Hf", 0.3504, 0.084, 0.4584], ["Hf", 0.0114, 0.39, 0.3055], ["O", 0.1951, 0.3808, 0.7266], ["O", 0.9546, 0.8806, 0.8304], ["O", 0.485, 0.8882, 0.7399], ["O", 0.0296, 0.4752, 0.3833], ["O", 0.7713, 0.3124, 0.5349], ["La", 0.7821, 0.4245, 0.7989], ["O", 0.1559, 0.9639, 0.2952], ["Hf", 0.1467, 0.7519, 0.4924], ["La", 0.803, 0.2744, 0.6243], ["O", 0.4035, 0.2932, 0.4528], ["O", 0.1071, 0.7142, 0.411], ["O", 0.7784, 0.0704, 0.5316], ["O", 0.6816, 0.3371, 0.6882], ["La", 0.5919, 0.6133, 0.5678], ["O", 0.1706, 0.5525, 0.2926], ["O", 0.5832, 0.7676, 0.8258], ["Hf", 0.0777, 0.9487, 0.5501], ["O", 0.6176, 0.0876, 0.5961], ["La", 0.2007, 0.0491, 0.6884], ["O", 0.4221, 0.1199, 0.3749], ["O", 0.9036, 0.0715, 0.6329], ["La", 0.3178, 0.2982, 0.55], ["O", 0.0604, 0.2843, 0.2667], ["La", 0.1479, 0.4715, 0.4639], ["O", 0.2983, 0.853, 0.8186], ["O", 0.1915, 0.6791, 0.728], ["O", 0.8021, 0.4597, 0.338], ["Hf", 0.8278, 0.0992, 0.3896], ["O", 0.561, 0.3342, 0.7869], ["O", 0.3001, 0.9072, 0.4642], ["O", 0.8777, 0.8632, 0.7272], ["Hf", 0.9535, 0.115, 0.5518], ["O", 0.2408, 0.6604, 0.5153], ["O", 0.975, 0.0628, 0.3646], ["O", 0.5079, 0.1538, 0.5008], ["O", 0.7127, 0.9173, 0.4123], ["O", 0.3351, 0.1973, 0.2921], ["Hf", 0.376, 0.4547, 0.6899], ["O", 0.0011, 0.2852, 0.5854], ["Hf", 0.6204, 0.9222, 0.5746], ["O", 0.558, 0.5433, 0.883], ["La", 0.8113, 0.8084, 0.4671], ["O", 0.4142, 0.0738, 0.7448], ["Hf", 0.4952, 0.2523, 0.7124], ["O", 0.7236, 0.2074, 0.7888], ["La", 0.0814, 0.6962, 0.6466], ["O", 0.8048, 0.0297, 0.7789], ["O", 0.3973, 0.1633, 0.641], ["O", 0.587, 0.6168, 0.4501], ["O", 0.9683, 0.6422, 0.8249], ["O", 0.2101, 0.0888, 0.4083], ["O", 0.3377, 0.3822, 0.8347], ["O", 0.9622, 0.4005, 0.8061], ["O", 0.9347, 0.2761, 0.6976], ["O", 0.8359, 0.2193, 0.3311], ["O", 0.1202, 0.1335, 0.5908], ["O", 0.3053, 0.8562, 0.3275], ["O", 0.2535, 0.1577, 0.8994], ["O", 0.6804, 0.8626, 0.6389], ["Hf", 0.1016, 0.1751, 0.4281], ["La", 0.1416, 0.5999, 0.8143], ["Hf", 0.893, 0.2275, 0.775], ["O", 0.841, 0.508, 0.6096], ["Hf", 0.6618, 0.1388, 0.5005], ["Hf", 0.9163, 0.5666, 0.4011], ["La", 0.473, 0.3046, 0.8734], ["O", 0.3021, 0.5989, 0.8586], ["O", 0.2557, 0.3642, 0.6287], ["O", 0.0323, 0.8911, 0.6332], ["Hf", 0.34, 0.0254, 0.3048], ["O", 0.0205, 0.0483, 0.4886], ["Hf", 0.3203, 0.6324, 0.5883], ["O", 0.2171, 0.2915, 0.3644], ["Hf", 0.9497, 0.7572, 0.7754], ["Hf", 0.8622, 0.8851, 0.6429], ["O", 0.525, 0.1045, 0.2772], ["La", 0.6564, 0.2527, 0.3533], ["Hf", 0.9576, 0.0138, 0.781], ["O", 0.0292, 0.1999, 0.8142], ["O", 0.3752, 0.5363, 0.5392], ["O", 0.1548, 0.8278, 0.5659], ["O", 0.4351, 0.8195, 0.5969], ["La", 0.0606, 0.8696, 0.3756], ["O", 0.3011, 0.6381, 0.4052], ["La", 0.2109, 0.9707, 0.8522], ["O", 0.5459, 0.392, 0.3673], ["O", 0.8701, 0.7017, 0.3999], ["O", 0.1664, 0.0857, 0.7909], ["La", 0.5047, 0.7768, 0.448], ["Hf", 0.3655, 0.2652, 0.3675], ["O", 0.6941, 0.375, 0.8862], ["O", 0.9182, 0.4452, 0.2553], ["La", 0.5388, 0.0359, 0.8162], ["H", 0.9958, 0.6452, 0.287], ["H", 0.8419, 0.4717, 0.302], ["H", 0.5599, 0.0835, 0.2467], ["H", 0.8592, 0.3858, 0.2296], ["H", 0.1917, 0.1837, 0.9022], ["H", 0.6355, 0.6049, 0.8993], ["H", 0.7476, 0.3905, 0.9172], ["H", 0.663, 0.8088, 0.844]]}, "structure_after_r2scan": {"lattice_angstrom": [[12.271, 0.0, 0.0], [-6.135, 10.627, 0.0], [0.0, 0.0, 24.623]], "sites_fractional": [["Mo", 0.0672, 0.6052, 0.0793], ["Te", 0.7431, 0.2783, 0.0118], ["Te", 0.7415, 0.2763, 0.148], ["Mo", 0.2415, 0.9529, 0.079], ["Te", 0.9074, 0.6116, 0.0046], ["Te", 0.9101, 0.6154, 0.1544], ["Mo", 0.0677, 0.1056, 0.0786], ["Te", 0.7406, 0.7788, 0.009], ["Te", 0.7427, 0.7807, 0.1492], ["Mo", 0.2444, 0.4577, 0.08], ["Te", 0.9101, 0.114, 0.0038], ["Te", 0.9093, 0.112, 0.1542], ["Mo", 0.4173, 0.7791, 0.0792], ["Te", 0.0773, 0.4473, 0.0046], ["Te", 0.0786, 0.4489, 0.1538], ["Mo", 0.4155, 0.2773, 0.0816], ["Te", 0.0751, 0.9456, 0.0041], ["Te", 0.0743, 0.9456, 0.1529], ["Mo", 0.5674, 0.6054, 0.0802], ["Te", 0.2444, 0.2836, 0.0113], ["Te", 0.2412, 0.2801, 0.1494], ["Mo", 0.7432, 0.9551, 0.0787], ["Te", 0.4105, 0.6133, 0.0044], ["Te", 0.4097, 0.6145, 0.1553], ["Mo", 0.5655, 0.1025, 0.0802], ["Te", 0.2421, 0.7787, 0.009], ["Te", 0.2422, 0.779, 0.1494], ["Mo", 0.743, 0.4543, 0.0808], ["Te", 0.4097, 0.1137, 0.0058], ["Te", 0.405, 0.1081, 0.1552], ["Mo", 0.915, 0.7791, 0.0787], ["Te", 0.5747, 0.4438, 0.0077], ["Te", 0.5757, 0.4463, 0.1556], ["Mo", 0.9206, 0.2799, 0.0797], ["Te", 0.5749, 0.9466, 0.0044], ["Te", 0.5762, 0.9446, 0.1538], ["O", 0.6472, 0.803, 0.523], ["Hf", 0.4548, 0.5859, 0.8341], ["La", 0.1362, 0.1591, 0.2845], ["O", 0.1764, 0.5875, 0.6161], ["La", 0.4131, 0.0133, 0.5837], ["Hf", 0.0853, 0.2675, 0.6586], ["Hf", 0.3292, 0.8786, 0.7346], ["La", 0.5965, 0.793, 0.718], ["Hf", 0.2177, 0.682, 0.3444], ["Hf", 0.2215, 0.2805, 0.7819], ["O", 0.8102, 0.663, 0.5226], ["O", 0.0821, 0.1442, 0.7156], ["O", 0.9075, 0.918, 0.5589], ["O", 0.1914, 0.3085, 0.4878], ["O", 0.8559, 0.6095, 0.7282], ["O", 0.4562, 0.6266, 0.6447], ["O", 0.7187, 0.1596, 0.4201], ["O", 0.5535, 0.4534, 0.6666], ["Hf", 0.7456, 0.5296, 0.6651], ["O", 0.762, 0.4568, 0.44], ["O", 0.0608, 0.8554, 0.4781], ["O", 0.3568, 0.2905, 0.7262], ["O", 0.1399, 0.8722, 0.7478], ["O", 0.9795, 0.232, 0.4329], ["Hf", 0.5981, 0.4651, 0.4453], ["O", 0.9908, 0.58, 0.4851], ["O", 0.2867, 0.9095, 0.6593], ["O", 0.2831, 0.084, 0.5265], ["O", 0.7658, 0.6948, 0.64], ["O", 0.6119, 0.4409, 0.5283], ["O", 0.0403, 0.6817, 0.3199], ["O", 0.5586, 0.9573, 0.5008], ["O", 0.4501, 0.1084, 0.864], ["O", 0.4669, 0.5863, 0.7535], ["Hf", 0.8171, 0.504, 0.5236], ["Hf", 0.3697, 0.0935, 0.4557], ["Hf", 0.0207, 0.3982, 0.3017], ["O", 0.2119, 0.3966, 0.7261], ["O", 0.9695, 0.8901, 0.8294], ["O", 0.5033, 0.9043, 0.7373], ["O", 0.05, 0.4867, 0.3786], ["O", 0.7911, 0.3232, 0.5324], ["La", 0.8002, 0.4389, 0.7998], ["O", 0.1754, 0.9799, 0.2907], ["Hf", 0.166, 0.7607, 0.4891], ["La", 0.818, 0.2848, 0.6227], ["O", 0.4221, 0.304, 0.4517], ["O", 0.1265, 0.7212, 0.4074], ["O", 0.7999, 0.0816, 0.5315], ["O", 0.6986, 0.346, 0.6883], ["La", 0.6103, 0.6223, 0.5658], ["O", 0.1751, 0.5632, 0.2843], ["O", 0.598, 0.7791, 0.823], ["Hf", 0.097, 0.9562, 0.5481], ["O", 0.636, 0.0981, 0.5935], ["La", 0.2167, 0.0614, 0.6868], ["O", 0.4387, 0.131, 0.3719], ["O", 0.9303, 0.0814, 0.6333], ["La", 0.3352, 0.3044, 0.5497], ["O", 0.0746, 0.2941, 0.2653], ["La", 0.1708, 0.4805, 0.4577], ["O", 0.3162, 0.8628, 0.8173], ["O", 0.2109, 0.6951, 0.7251], ["O", 0.8204, 0.4691, 0.3352], ["Hf", 0.8452, 0.1099, 0.3853], ["O", 0.579, 0.3516, 0.7853], ["O", 0.3169, 0.9159, 0.4586], ["O", 0.9013, 0.8789, 0.7254], ["Hf", 0.976, 0.1256, 0.5517], ["O", 0.2644, 0.6699, 0.5094], ["O", 0.9919, 0.0706, 0.3624], ["O", 0.5291, 0.164, 0.4962], ["O", 0.7301, 0.9293, 0.4092], ["O", 0.3551, 0.2127, 0.2906], ["Hf", 0.3919, 0.4647, 0.6882], ["O", 0.0165, 0.2933, 0.5866], ["Hf", 0.6392, 0.9314, 0.572], ["O", 0.5699, 0.5558, 0.8852], ["La", 0.8328, 0.8215, 0.4649], ["O", 0.4227, 0.0863, 0.7437], ["Hf", 0.5106, 0.2654, 0.7114], ["O", 0.7402, 0.219, 0.7943], ["La", 0.101, 0.7086, 0.6445], ["O", 0.8202, 0.0402, 0.7794], ["O", 0.4134, 0.1768, 0.6393], ["O", 0.6047, 0.6266, 0.4479], ["O", 0.9901, 0.6574, 0.8235], ["O", 0.2286, 0.1008, 0.4063], ["O", 0.3532, 0.3912, 0.8349], ["O", 0.9792, 0.4145, 0.8047], ["O", 0.9464, 0.2861, 0.6983], ["O", 0.8469, 0.2269, 0.3268], ["O", 0.14, 0.1346, 0.5863], ["O", 0.3149, 0.8688, 0.3244], ["O", 0.274, 0.1624, 0.9058], ["O", 0.7008, 0.8749, 0.6369], ["Hf", 0.1157, 0.1815, 0.4267], ["La", 0.1612, 0.6136, 0.8114], ["Hf", 0.9075, 0.2391, 0.7762], ["O", 0.8571, 0.517, 0.6081], ["Hf", 0.6828, 0.1491, 0.4989], ["Hf", 0.9342, 0.5778, 0.3983], ["La", 0.49, 0.3153, 0.8711], ["O", 0.3212, 0.6106, 0.8564], ["O", 0.269, 0.3663, 0.6289], ["O", 0.0501, 0.8958, 0.6311], ["Hf", 0.3601, 0.0414, 0.3001], ["O", 0.0314, 0.0518, 0.4853], ["Hf", 0.3391, 0.6428, 0.5839], ["O", 0.2351, 0.3053, 0.3655], ["Hf", 0.9686, 0.7702, 0.7739], ["Hf", 0.8798, 0.891, 0.6409], ["O", 0.5486, 0.1182, 0.2764], ["La", 0.6718, 0.2633, 0.3543], ["Hf", 0.9742, 0.026, 0.7813], ["O", 0.0443, 0.2131, 0.8142], ["O", 0.3915, 0.5402, 0.5374], ["O", 0.1766, 0.8361, 0.5628], ["O", 0.4539, 0.8297, 0.5943], ["La", 0.0876, 0.8807, 0.3729], ["O", 0.3206, 0.6475, 0.3975], ["La", 0.2309, 0.9827, 0.8506], ["O", 0.5639, 0.403, 0.3663], ["O", 0.8924, 0.7145, 0.3972], ["O", 0.1828, 0.1004, 0.7937], ["La", 0.5225, 0.7868, 0.4447], ["Hf", 0.3829, 0.2774, 0.3667], ["O", 0.7138, 0.4099, 0.8881], ["O", 0.9176, 0.4368, 0.2481], ["La", 0.5571, 0.0382, 0.8172], ["H", 0.0087, 0.6578, 0.2835], ["H", 0.8555, 0.4824, 0.2985], ["H", 0.5892, 0.0889, 0.2517], ["H", 0.8398, 0.3641, 0.2365], ["H", 0.2158, 0.1935, 0.9032], ["H", 0.6538, 0.6121, 0.8978], ["H", 0.7602, 0.4032, 0.9181], ["H", 0.6797, 0.8237, 0.8397]]}, "definitions": "The barrier for holes is the channel's valence edge less the insulator's, and that for electrons is the insulator's conduction edge less the channel's. By our own rule, the glass's valence edge passes over one filled level for every 20 anions, which in oxides usually puts it 0.2 to 0.7 eV under the highest, and with nitrogen can put it further. Its conduction edge passes over up to as many empty levels that are spread over fewer than ten atoms.", "run_times": ["r²SCAN and HSE06 on the channel in our DFT code, 2 runs (3 to 12 atoms): 17 to 235 s each on 16 vCPUs (AMD EPYC, Intel Xeon).", "melt, quench and vibrations of the glass with PET-MAD, 6 runs (98 atoms): 1,473 to 1,861 s each on 4 vCPUs (AMD EPYC).", "r²SCAN relaxation of the glass in our DFT code, 6 runs (98 atoms): 194 to 507 s each on 16 vCPUs (AMD EPYC, Intel Xeon).", "levels of the glass in our DFT code, once with HSE06 and twice with dielectric-dependent PBE0, 6 runs (98 atoms): 481 to 1,260 s each on 16 vCPUs (AMD EPYC, Intel Xeon).", "melt and quench of the film with PET-MAD, 16 runs (138 atoms): 2,335 to 3,879 s each on 4 vCPUs (AMD EPYC).", "relaxation of the sheet on the film with PET-MAD and D3, 16 runs (174 atoms): 405 to 807 s each on 4 vCPUs (AMD EPYC).", "r²SCAN+rVV10 relaxation of the stack in our DFT code, 16 runs (174 atoms): 125 to 255 s each on 16 vCPUs (AMD EPYC, Intel Xeon)."]}